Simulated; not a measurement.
{"title": "Selective deposition: binding and first reactions of Hf(NMe₂)₄ [tetrakis(dimethylamido)hafnium] on bare C54-TiSi₂(001)", "notation": "A star marks what is bound to the surface. NMe₂ is dimethylamido.", "series": [{"series": "Selective deposition: Hf(NMe₂)₄ [tetrakis(dimethylamido)hafnium] on each surface", "what_changes": "the surface"}, {"series": "Selective deposition: each precursor on bare C54-TiSi₂(001)", "what_changes": "the precursor"}], "method": {"slab": "The slab was cut from the bulk crystal, with 4 atomic layers. The lowest 2 are held at the bulk's places. For this record DFT relaxed all but the 48 held atoms of the slab's 96 (Ti₃₂Si₆₄), in a periodic cell of 12.55 by 12.62 Å at 98° (1.57 nm²) that is 27.5 Å high.", "dft": "Plane-wave PAW DFT, with a cutoff of 510 eV (around which the plane waves fade out), a 3×3 mesh of k-points centred on Γ, Gaussian smearing of 0.2 eV and a dipole correction. Each gas is one molecule in a box, at the same cutoff. Structures were converged on r²SCAN+rVV10's own forces, to 0.03 eV/Å unless a doubt says otherwise, by our optimiser, in which a learned potential only chooses the next point. Each energy is then a single point with a search for lower electronic states, magnetic ones included. The values in optB88-vdW, rev-vdW-DF2 and RPBE are such single points on r²SCAN+rVV10's structures, and not those methods' own minima or saddles. RPBE has no dispersion term, so can put a state that dispersion binds, as it does a large adsorbed molecule, far too high.", "search_for_poses": "Poses of the whole molecule were proposed by the learned potential PET-MAD-S 1.6.0 and another learned potential, from 240 starts and by brief heating. DFT relaxed 6 of the lowest. The bound state is the lowest that stayed whole, of those and of the reactions' own starts, and a lower one may exist.", "search_for_reactions": "The sorts of reaction were chosen by rule, from the molecule's groups and the face's sites. Each was searched with the potential PET-MAD (PET-MAD-S 1.6, learned from r²SCAN without spin), with D3(BJ) added, from many docked starts at a few sites of each kind and from the lowest poses, by climbing from half-made bonds and by driving them. DFT followed the likeliest paths of the likeliest sorts, going by their tops and by how firmly their products are held. A product is its own path's, and a lower one may lie at another site. A saddle has a negative curvature in DFT, and was followed down on both sides. No barrier was searched for between the gas, the bound state and a path's own start. A lower path, or another reaction altogether, may exist.", "warnings": "The optimiser's points go through the program's interface for dynamics, which can warn of a trajectory's energy whenever the search jumps to an unrelated structure. A real change of electronic state at a given structure shows against its single point, and is then listed as a doubt.", "states": "All of these are r²SCAN+rVV10's, unless a key names another method. An atom's number is its place in the cell, and a bonded neighbour is any atom within about 1.3 times the sum of the covalent radii, which at a saddle can be a mere contact. Energies count from the surface before the step, with any arriving gas far away. An imaginary wavenumber is from DFT's curvature along a direction that the optimiser's model gave, so its size is a lower limit. Where a molecule has no bound empty level, its LUMO is a state of its box. A d band's centre is taken from 10 eV below the Fermi level to 5 eV above. The dipole is the whole cell's, and is positive where its positive end is on top. Lists of vibrations hold the other atoms still, and so can give a smaller imaginary one. Positions are those of the molecule and the atoms that hold it, with the vacuum along +z."}, "known_errors": ["This method's transition states missed our check against measurements: r²SCAN+rVV10 put 18 of 19, mostly of small molecules on silicon and metals, lower against the gas than experiments do, and was off by 0.38 eV on average (76% of their mean size, or 3.7 decades in a rate at 250 °C), and rev-vdW-DF2 by 0.30 eV (59%). A second check judged r²SCAN+rVV10's mean errors by pass marks that we fixed beforehand. Its measurements are mostly of small molecules, and its desorptions mostly of weakly bound ones, near 200 K. The 55 free-energy barriers to desorption from metals were 22% off, mostly too high, which passes, but is no better than guessing one value for all (rev-vdW-DF2 was 30% off, mostly too low, and misses). Without Au and Ag r²SCAN+rVV10's error is 32%, which would miss. The 31 on bare oxides and graphite were 18% off, which passes (rev-vdW-DF2 was 29% off, and misses). The 20 prefactors of desorption were 1.5 decades off, mostly too high, which only just passes, but is no better than guessing one value for all. The 16 free-energy barriers to a first reaction on metals were 26% off, mostly too low, which misses (rev-vdW-DF2 was 26% off, mostly too low, and misses). The 14 free-energy barriers to a layer's decomposition on metals were 51% off, mostly too high, which misses, and is no better than guessing one value for all (rev-vdW-DF2 was 50% off, and misses). The worst was four times too high, in a perfect layer that left its fragments no free site, and 3 more layers gave no value. The 10 chances that a precursor reacts at a collision were 4.2 decades off, too high in 8, which misses, and is no better than guessing one value for all (rev-vdW-DF2 was 4.0 decades off, too high in 8, and misses). About half of those references are our estimates from the dose that saturates a face, whereas the calculation is for its best site. The 12 chances that H₂ or CH₄ reacts at a collision with a metal were 1.6 decades off, too high in 12, which passes (rev-vdW-DF2 was 1.0 decades off, too high in 10, and passes). The 43 full layers' densities were 27% off, which misses. On metals the outcome was right for 42 of 43 molecules that react on heating, and 18 of 27 that leave whole, which misses. Another 5 of its slowest cases hadn't ended. No rate was checked for a precursor of Mo, Ru or Hf, on a native oxide, or for any precursor on a layer.", "In r²SCAN+rVV10, 39 bound states moved by 0.02 eV on average (1% of the binding), and by 0.2 eV at most. The tops of 34 fastest reactions moved by 0.11 eV (11% of the barrier): four were lower by 0.1 to 0.5 eV, and three were higher, the worst by 0.8 and 1.2 eV. Once a slower reaction's top fell by 0.5 eV, which made it the fastest. Both searches share their potentials and their rules for sites, so they can miss the same path.", "Outside the rates, energies are electronic ones, extrapolated to no smearing, with no zero-point, thermal or entropy terms and no spin–orbit coupling. They hold for this slab and coverage, and the slab's size wasn't varied for this case.", "The face is one ideal slab, without steps, defects or impurities other than any that its description names, and it carries one such molecule in each cell.", "These are calculated steps on ideal slabs, and no forecast of whether or where a film grows, even where the methods agree. A rule that we built on such steps called 22 of 50 published cases of selective deposition rightly (44%), where always saying “no selectivity” gets 25.", "The TiSi₂(001) slab isn't in its lowest form. The values here count from the slab as it was prepared, unless they say otherwise. We didn't test whether a state has taken a lower form."], "binding": {"value": {"quantity": "adsorption energy, which is negative where it binds. With its sign turned it's the barrier to desorption, if none lies in the way of adsorption", "eV": {"r²SCAN+rVV10": -3.48, "optB88-vdW": -3.33, "rev-vdW-DF2": -3.19, "RPBE": -0.44}, "agreement": "The slab's 3 methods with dispersion agree on the sign, and span 0.29 eV, or 8% of r²SCAN+rVV10's value. RPBE, without dispersion, has the same sign as r²SCAN+rVV10."}, "relaxed_poses_above_the_lowest_in_r²SCAN+rVV10_eV": "0.00, 0.00, 0.00, 0.17, 0.25, 0.30. These are the relaxations' own energies, before any search for a lower magnetic state.", "held_by": "2 bonds between its N and the face's Ti and 2 bonds between its Hf and the face's Si", "shortest_distances_Å": {"its N to the face's Ti": 2.12, "its Hf to the face's Si": 2.86}, "its_most_stretched_bond": "Hf–N, by 15%", "states": {"the surface alone": {"bonded_neighbours_Å": {"Ti73": "8 Si at 2.51 to 2.86", "Ti79": "8 Si at 2.51 to 2.86"}, "bader_charges_e": {"Ti73": 1.23, "Ti79": 1.23}, "work_function_eV": 3.84, "d_band_centres_from_the_fermi_level_eV": {"Ti73": 0.67, "Ti79": 0.67}, "dipole_e_Å": 0.05}, "the free molecule": {"bonded_neighbours_Å": {"Hf97": "N126 2.03, N99 2.03, N108 2.03, N117 2.04", "N99": "C100 1.44, C98 1.45, Hf97 2.03", "N117": "C116 1.45, C118 1.45, Hf97 2.04"}, "bader_charges_e": {"Hf97": 2.4, "N99": -1.27, "N117": -1.27}, "homo_lumo_gap_eV": {"r²SCAN+rVV10": 4.44}}, "the bound molecule": {"bonded_neighbours_Å": {"Ti73": "N99 2.12, 8 Si at 2.63 to 2.96", "Ti79": "N117 2.12, 8 Si at 2.63 to 2.96", "Hf97": "N126 2.06, N108 2.06, N99 2.35, N117 2.35, Si93 2.86, Si83 2.86", "N99": "C100 1.47, C98 1.48, Ti73 2.12, Hf97 2.35", "N117": "C118 1.47, C116 1.48, Ti79 2.12, Hf97 2.35"}, "bader_charges_e": {"Ti73": 1.42, "Ti79": 1.42, "Hf97": 2.28, "N99": -1.27, "N117": -1.27, "sum over the atoms from the gas": -0.24}, "work_function_eV": 3.22, "dipole_e_Å": 0.57}}, "vibrations": {"method": "r²SCAN+rVV10, harmonic, with imaginary wavenumbers written as negative", "moving_atoms": "C8H24HfN4Si2", "zero_point_energy_less_the_reactants_eV": 0.13, "wavenumbers_per_cm": [3100, 3099, 3086, 3086, 3070, 3058, 3014, 3013, 2996, 2992, 2985, 2984, 2973, 2972, 2957, 2956, 2949, 2948, 2930, 2929, 2928, 2927, 2913, 2911, 1508, 1507, 1495, 1493, 1487, 1480, 1479, 1477, 1476, 1468, 1466, 1465, 1461, 1456, 1451, 1449, 1446, 1442, 1441, 1441, 1416, 1416, 1410, 1408, 1262, 1262, 1224, 1223, 1149, 1147, 1145, 1144, 1143, 1139, 1105, 1103, 1099, 1099, 1094, 1091, 1068, 1067, 1032, 1031, 965, 954, 906, 904, 525, 522, 496, 495, 432, 401, 400, 368, 355, 339, 333, 322, 321, 316, 311, 306, 301, 284, 272, 256, 244, 240, 238, 231, 229, 225, 220, 214, 205, 193, 184, 180, 153, 153, 129, 129, 117, 107, 106, 85, 61, 55, 53, 50, 23]}, "positions_Å": "Ti73 0.44 2.37 12.60; Ti79 1.37 7.00 12.60; Si83 -0.51 5.05 12.49; Si93 2.32 4.33 12.49; Hf97 0.91 4.68 14.94; C98 1.31 1.55 15.40; N99 0.33 2.42 14.71; C100 -0.97 2.08 15.31; H101 1.25 1.68 16.48; H102 1.11 0.50 15.18; H103 2.33 1.78 15.08; H104 -1.19 1.01 15.16; H105 -1.78 2.65 14.86; H106 -0.97 2.27 16.39; C107 3.99 4.26 15.79; N108 2.57 4.28 16.09; C109 2.37 3.82 17.45; H110 4.39 3.24 15.83; H111 4.18 4.67 14.79; H112 4.57 4.87 16.50; H113 1.31 3.66 17.68; H114 2.77 4.53 18.19; H115 2.88 2.86 17.62; C116 0.50 7.81 15.40; N117 1.49 6.95 14.71; C118 2.79 7.30 15.31; H119 -0.51 7.58 15.08; H120 0.70 8.87 15.18; H121 0.57 7.69 16.48; H122 3.60 6.72 14.86; H123 3.01 8.36 15.16; H124 2.79 7.10 16.39; C125 -2.15 5.10 15.82; N126 -0.73 5.08 16.11; C127 -0.52 5.55 17.47; H128 -2.73 4.49 16.53; H129 -2.55 6.13 15.86; H130 -2.35 4.71 14.82; H131 0.54 5.70 17.68; H132 -1.03 6.50 17.65; H133 -0.91 4.83 18.21"}, "reactions": [{"sort": "scission of one of its C–H bonds", "equation": "Hf(NMe₂)₄ → C₈H₂₃HfN₄* + H*, by C–H scission", "reacting_bonds": {"where_the_path's_search_began": "at a C bonded to three H and one N, with the molecule's H brought to a Ti atom bonded to eight Si and two Ti, and its C to a Si atom bonded to two Si and four Ti", "bonds_to_break": ["C98–H102"], "pairs_that_the_search_drew_together": ["H102–Ti77", "C98–Si87"]}, "outcome": "One saddle was found on the path. DFT relaxed another start to a lower form of the product than the path's end, and that gives the reaction energy. No way to it was joined.", "values": [{"quantity": "barrier, from the bound molecule to the highest saddle", "eV": {"r²SCAN+rVV10": 1.02, "optB88-vdW": 1.03, "rev-vdW-DF2": 0.94, "RPBE": 1.12}, "agreement": "The slab's 3 methods with dispersion span 0.09 eV, or 9% of r²SCAN+rVV10's value."}, {"quantity": "energy of the highest saddle, from the reactants apart", "eV": {"r²SCAN+rVV10": -2.46, "optB88-vdW": -2.3, "rev-vdW-DF2": -2.25, "RPBE": 0.68}, "agreement": "The slab's 3 methods with dispersion agree on the sign, and span 0.21 eV, or 9% of r²SCAN+rVV10's value. RPBE, without dispersion, has the opposite sign to r²SCAN+rVV10."}, {"quantity": "reaction energy with all the products on the surface, from the reactants apart", "eV": {"r²SCAN+rVV10": -2.76, "optB88-vdW": -2.61, "rev-vdW-DF2": -2.57, "RPBE": 0.41}, "agreement": "The slab's 3 methods with dispersion agree on the sign, and span 0.19 eV, or 7% of r²SCAN+rVV10's value. RPBE, without dispersion, has the opposite sign to r²SCAN+rVV10."}], "states": [{"state": "the path's start", "is": "a minimum", "energy_eV": -3.47, "lengths_Å": {"C98–H102": 1.1, "H102–Ti77": 3.48, "C98–Si87": 3.97}, "bonded_neighbours_Å": {"Ti77": "8 Si at 2.52 to 2.84", "Si87": "Si61 2.39, Si91 2.51, Si93 2.71, Ti55 2.56, Ti77 2.57, Ti76 2.86, Ti79 2.90", "C98": "H103 1.10, H101 1.10, H102 1.10, N99 1.45", "H102": "C98 1.10"}, "bader_charges_e": {"Ti77": 1.21, "Si87": -0.6, "C98": 0.38, "H102": -0.02, "sum over the atoms from the gas": -0.24}, "work_function_eV": 3.22, "dipole_e_Å": 0.57, "other_bonds_since_the_reactants": "Ti73–N117, Ti79–N108, Si83–Hf97 and Si93–Hf97 formed"}, {"state": "the saddle", "is": "a saddle", "energy_eV": -2.46, "lengths_Å": {"C98–H102": 1.62, "H102–Ti77": 1.81, "C98–Si87": 3.49}, "imaginary_wavenumber_per_cm": 774, "bonded_neighbours_Å": {"Ti77": "H102 1.81, C98 2.26, 8 Si at 2.62 to 3.06", "Si87": "Si61 2.38, Si91 2.56, Si93 2.77, Ti55 2.54, Ti77 2.62, Ti76 2.81, Ti79 2.85", "C98": "H101 1.10, H103 1.12, N99 1.43, Ti77 2.26", "H102": "Si81 1.75, Ti77 1.81"}, "bader_charges_e": {"Ti77": 1.37, "Si87": -0.62, "C98": 0.08, "H102": -0.37, "sum over the atoms from the gas": -0.89}, "work_function_eV": 3.24, "dipole_e_Å": 0.55, "other_bonds_since_the_reactants": "Ti73–N117, Ti79–N108, Si81–H102, Si83–Hf97 and Si93–Hf97 formed"}, {"state": "the path's end", "is": "a minimum", "energy_eV": -2.67, "lengths_Å": {"C98–H102": 2.18, "H102–Ti77": 1.92, "C98–Si87": 3.23}, "bonded_neighbours_Å": {"Ti77": "H102 1.92, C98 2.20, 8 Si at 2.59 to 3.01", "Si87": "Si61 2.39, Si91 2.55, Si93 2.74, Ti55 2.54, Ti77 2.59, Ti76 2.81, Ti79 2.85", "C98": "H103 1.10, H101 1.11, N99 1.46, Ti77 2.20", "H102": "Si81 1.57, Ti77 1.92"}, "bader_charges_e": {"Ti77": 1.43, "Si87": -0.58, "C98": -0.02, "H102": -0.68, "sum over the atoms from the gas": -1.33}, "work_function_eV": 3.34, "dipole_e_Å": 0.47, "other_bonds_since_the_reactants": "Ti73–N117, Ti77–C98, Ti79–N108, Si81–H102, Si83–Hf97 and Si93–Hf97 formed"}, {"state": "the products together on the surface", "bonded_neighbours_Å": {"Ti77": "H103 2.04, C98 2.12, 8 Si at 2.63 to 2.89", "Si87": "Si61 2.39, Si91 2.54, Si93 2.67, Ti55 2.53, Ti77 2.63, Ti76 2.78, Ti79 2.82", "C98": "H101 1.11, H103 1.15, N99 1.41, Ti77 2.12", "H102": "Si81 1.58, Ti73 1.92"}, "bader_charges_e": {"Ti77": 1.37, "Si87": -0.6, "C98": 0.04, "H102": -0.69}, "work_function_eV": 3.24, "dipole_e_Å": 0.55}], "vibrations_at_its_top": {"method": "r²SCAN+rVV10, harmonic, with imaginary wavenumbers written as negative", "moving_atoms": "C8H24HfN4Si3Ti", "zero_point_energy_less_the_reactants_eV": -0.06, "wavenumbers_per_cm": [3111, 3089, 3088, 3084, 3082, 3049, 3039, 3018, 2996, 2994, 2989, 2988, 2971, 2965, 2956, 2948, 2945, 2940, 2932, 2926, 2925, 2919, 2760, 1508, 1503, 1494, 1493, 1491, 1486, 1485, 1480, 1472, 1468, 1468, 1463, 1459, 1452, 1449, 1447, 1444, 1442, 1439, 1423, 1417, 1413, 1412, 1260, 1230, 1225, 1224, 1171, 1148, 1145, 1143, 1136, 1111, 1108, 1104, 1102, 1099, 1099, 1092, 1073, 1033, 1032, 1025, 960, 933, 908, 906, 867, 612, 532, 523, 504, 492, 434, 405, 400, 381, 360, 355, 350, 342, 321, 318, 303, 292, 286, 279, 275, 273, 260, 252, 246, 242, 239, 236, 228, 224, 220, 219, 216, 210, 206, 188, 186, 176, 169, 168, 152, 148, 125, 118, 108, 106, 92, 68, 60, 53, 48, 28, -778]}, "positions_Å": {"the saddle": "Ti55 3.62 7.81 10.31; Si61 4.49 5.15 10.26; Ti73 0.43 2.37 12.60; Ti76 5.78 8.64 12.37; Ti77 4.88 3.83 12.59; Ti79 1.41 6.99 12.60; Si81 3.21 1.81 12.37; Si83 -0.52 5.05 12.57; Si87 4.17 6.34 12.30; Si91 6.73 6.26 12.39; Si93 2.17 4.42 12.32; Hf97 1.13 4.62 14.90; C98 4.33 3.89 14.78; N99 3.05 4.07 15.41; C100 3.11 3.76 16.83; H101 4.96 3.19 15.35; H102 3.81 2.84 13.66; H103 4.91 4.84 14.69; H104 3.54 2.77 17.00; H105 2.11 3.74 17.27; H106 3.71 4.49 17.40; C107 0.56 7.73 15.38; N108 1.57 6.91 14.70; C109 2.85 7.22 15.36; H110 0.74 8.80 15.20; H111 -0.45 7.49 15.02; H112 0.58 7.56 16.46; H113 3.68 6.66 14.91; H114 2.81 6.99 16.43; H115 3.08 8.30 15.26; C116 1.23 1.51 15.44; N117 0.34 2.43 14.71; C118 -1.00 2.21 15.30; H119 2.25 1.59 15.09; H120 0.89 0.47 15.30; H121 1.20 1.72 16.52; H122 -1.74 2.88 14.85; H123 -1.33 1.18 15.13; H124 -0.97 2.40 16.38; C125 -1.54 5.20 16.34; N126 -0.11 5.02 16.52; C127 0.23 5.34 17.90; H128 -1.84 4.99 15.31; H129 -2.12 4.54 17.00; H130 -1.84 6.23 16.57; H131 1.31 5.43 18.04; H132 -0.21 6.30 18.20; H133 -0.14 4.58 18.60", "the products together on the surface": "Ti55 3.61 7.83 10.28; Si61 4.48 5.19 10.25; Ti73 0.51 2.40 12.63; Ti76 5.78 8.64 12.38; Ti77 4.93 3.90 12.52; Ti79 1.41 7.03 12.61; Si81 3.16 1.74 12.41; Si83 -0.56 5.06 12.61; Si87 4.14 6.40 12.29; Si91 6.66 6.21 12.37; Si93 2.24 4.51 12.34; Hf97 1.04 4.66 14.93; C98 4.10 3.76 14.46; N99 2.97 3.99 15.27; C100 3.19 3.59 16.66; H101 4.74 2.95 14.87; H102 2.19 2.25 13.55; H103 4.79 4.68 14.40; H104 3.61 2.58 16.71; H105 2.24 3.56 17.21; H106 3.87 4.27 17.19; C107 0.55 7.79 15.39; N108 1.54 6.93 14.70; C109 2.82 7.16 15.39; H110 0.78 8.85 15.23; H111 -0.46 7.60 15.03; H112 0.57 7.59 16.47; H113 3.62 6.58 14.94; H114 2.75 6.89 16.45; H115 3.10 8.23 15.33; C116 0.86 1.54 15.57; N117 0.13 2.53 14.75; C118 -1.25 2.47 15.25; H119 1.92 1.50 15.31; H120 0.43 0.54 15.43; H121 0.78 1.79 16.64; H122 -1.87 3.25 14.81; H123 -1.71 1.50 15.03; H124 -1.26 2.60 16.34; C125 -1.32 5.41 16.59; N126 0.09 5.07 16.72; C127 0.50 5.27 18.10; H128 -1.65 5.35 15.55; H129 -1.96 4.74 17.18; H130 -1.51 6.44 16.93; H131 1.58 5.16 18.22; H132 0.23 6.27 18.45; H133 0.01 4.55 18.78"}}, {"sort": "scission of its Hf–NMe₂ bond", "equation": "Hf(NMe₂)₄ → Hf(NMe₂)₃* + NMe₂*", "reacting_bonds": {"where_the_path's_search_began": "with the molecule's Hf brought to a Si atom bonded to two Si and four Ti, and its N to a Si atom bonded to two Si and four Ti", "bonds_to_break": ["Hf97–N99"], "pairs_that_the_search_drew_together": ["Hf97–Si81", "N99–Si90"]}, "outcome": "One saddle was found on the path. The product has a lower form, which a learned potential found and DFT relaxed, and the way to it wasn't calculated. The reaction energy is that form's.", "values": [{"quantity": "barrier, from the bound molecule to the highest saddle", "eV": {"r²SCAN+rVV10": 0.66, "optB88-vdW": 0.63, "rev-vdW-DF2": 0.58, "RPBE": 0.6}, "agreement": "The slab's 3 methods with dispersion span 0.08 eV, or 12% of r²SCAN+rVV10's value."}, {"quantity": "energy of the highest saddle, from the reactants apart", "eV": {"r²SCAN+rVV10": -2.82, "optB88-vdW": -2.7, "rev-vdW-DF2": -2.61, "RPBE": 0.17}, "agreement": "The slab's 3 methods with dispersion agree on the sign, and span 0.21 eV, or 7% of r²SCAN+rVV10's value. RPBE, without dispersion, has the opposite sign to r²SCAN+rVV10."}, {"quantity": "reaction energy with all the products on the surface, from the reactants apart", "eV": {"r²SCAN+rVV10": -3.54, "optB88-vdW": -3.39, "rev-vdW-DF2": -3.32, "RPBE": -0.41}, "agreement": "The slab's 3 methods with dispersion agree on the sign, and span 0.22 eV, or 6% of r²SCAN+rVV10's value. RPBE, without dispersion, has the same sign as r²SCAN+rVV10."}], "states": [{"state": "the saddle", "is": "a saddle", "energy_eV": -2.82, "lengths_Å": {"Hf97–N99": 3.11, "Hf97–Si81": 2.58, "N99–Si90": 3.5}, "imaginary_wavenumber_per_cm": 64, "bonded_neighbours_Å": {"Si81": "Ti49 2.44, Ti73 2.68, Ti77 2.68, Ti74 2.79, Si58 2.46, Si93 2.71, Si94 2.78, Si90 2.82, Hf97 2.58", "Si90": "Si66 2.41, Si86 2.55, Si81 2.82, Ti56 2.55, Ti73 2.62, Ti80 2.78, Ti74 2.83", "Hf97": "N126 2.06, N108 2.22, N117 2.23, Si81 2.58, Si94 3.05, C127 2.73", "N99": "C100 1.46, C98 1.47, Ti73 2.06"}, "bader_charges_e": {"Si81": -0.89, "Si90": -0.66, "Hf97": 2.14, "N99": -1.21, "sum over the atoms from the gas": -0.4}, "work_function_eV": 3.1, "dipole_e_Å": 0.68, "other_bonds_since_the_reactants": "Ti73–N99, Ti74–N108, Ti77–N117 and Si94–Hf97 formed"}, {"state": "the settled product", "bonded_neighbours_Å": {"Si81": "Si58 2.47, Si90 2.70, Si94 2.80, Ti49 2.56, Ti74 2.67, Ti77 2.73, Ti73 2.89, Hf97 2.82", "Si90": "Si66 2.40, Si86 2.57, Si81 2.70, Ti56 2.56, Ti73 2.64, Ti74 2.80, Ti80 2.81", "Hf97": "N126 2.03, N108 2.20, N117 2.21, Si94 2.50, Si81 2.82, C125 2.73", "N99": "C100 1.45, C98 1.45, Ti73 1.98"}, "bader_charges_e": {"Si81": -0.76, "Si90": -0.63, "Hf97": 1.97, "N99": -1.19}, "work_function_eV": 2.95, "dipole_e_Å": 0.8}]}], "rates": {"about": "Rates are by transition-state theory, from each named method's energies on r²SCAN+rVV10's structures, with a value for each temperature. The spread is the range of the methods' logarithms. rev-vdW-DF2 and optB88-vdW are close kin, so their agreement shows little. Gases are ideal, with their translation, rigid rotation, symmetry number and spin. Calculated vibrations are r²SCAN+rVV10's harmonic ones, of the whole molecule and of the surface's light atoms that it engages. A small imaginary one counts as real, and any under 50 cm⁻¹ is raised to that. Every site is taken to cover 0.2 nm², to match the calculated one, to ignore its neighbours and to trap each molecule that strikes it while it's empty. Desorption follows from that by detailed balance. “At once” marks a constant over kT/h, about 10¹³ s⁻¹, where this theory fails and no spread is given. A reaction's rate is how fast an unreacted site is converted for good, if that were its only reaction. A product can fall back until its by-product leaves, or until a further step uses it up, which is assumed to take a second. Only the time that a site spends unreacted is counted, so a rate can exceed that step's. An H atom that splits off an arriving molecule on a metal is assumed not to return. The rate includes the wait for a molecule, so it can't exceed the collisions, and methods that all reach that limit may still differ on the barrier. Tunnelling, other conformers and a weakly bound molecule's free gliding are left out, so the spread isn't the whole error. These are single steps on an ideal face, and not rates of growth.", "celsius": [150, 250, 350, 450], "gas_pressure_Pa": 10, "log10_collisions_with_a_site_per_second": [4.1, 4.1, 4.0, 4.0], "the_whole_molecule": {"vibrations": "calculated", "entropy_of_adsorption_J_per_mol_K_at_250_C_and_1_bar": -303, "desorption": {"log10_prefactor_per_second_at_250_C": 23.7, "arrhenius_activation_energy_eV_at_250_C": {"r²SCAN+rVV10": 3.37, "rev-vdW-DF2": 3.09, "optB88-vdW": 3.23}, "log10_rate_constant_per_second": {"r²SCAN+rVV10": [-16.4, -8.7, -3.6, 0.2], "rev-vdW-DF2": [-13.1, -6.0, -1.3, 2.1], "optB88-vdW": [-14.8, -7.4, -2.4, 1.2], "spread": [3.3, 2.7, 2.3, 1.9]}}, "log10_share_of_sites_taken_if_it_did_not_react": {"r²SCAN+rVV10": [0.0, 0.0, 0.0, 0.0], "rev-vdW-DF2": [0.0, 0.0, 0.0, 0.0], "optB88-vdW": [0.0, 0.0, 0.0, 0.0], "spread": [0.0, 0.0, 0.0, 0.0]}}, "reactions": [{"equation": "Hf(NMe₂)₄ → C₈H₂₃HfN₄* + H*, by C–H scission", "note": "By r²SCAN+rVV10 at 150 °C its H could return within a second, so its rate holds only if that H is carried off.", "vibrations": "calculated", "over_its_transition_state_from_the_bound_molecule": {"log10_prefactor_per_second_at_250_C": 12.6, "arrhenius_activation_energy_eV_at_250_C": {"r²SCAN+rVV10": 0.85, "rev-vdW-DF2": 0.78, "optB88-vdW": 0.87}, "log10_rate_constant_per_second": {"r²SCAN+rVV10": [2.5, 4.4, 5.7, 6.7], "rev-vdW-DF2": [3.4, 5.1, 6.4, 7.2], "optB88-vdW": [2.3, 4.3, 5.6, 6.6], "spread": [1.1, 0.8, 0.8, 0.6]}}, "log10_reverse_rate_constant_per_second": {"r²SCAN+rVV10": [9.9, 10.5, 11.0, 11.3], "rev-vdW-DF2": [9.7, 10.4, 10.8, 11.2], "optB88-vdW": [9.7, 10.4, 10.9, 11.2], "spread": [0.2, 0.1, 0.2, 0.1]}, "log10_chance_that_a_colliding_molecule_reacts_before_it_leaves": {"r²SCAN+rVV10": [0.0, 0.0, 0.0, 0.0], "rev-vdW-DF2": [0.0, 0.0, 0.0, 0.0], "optB88-vdW": [0.0, 0.0, 0.0, 0.0], "spread": [0.0, 0.0, 0.0, 0.0]}, "log10_rate_per_site_per_second_if_it_were_the_only_reaction": {"r²SCAN+rVV10": [2.5, 3.9, 4.0, 4.0], "rev-vdW-DF2": [3.3, 4.1, 4.0, 4.0], "optB88-vdW": [2.3, 3.9, 4.0, 4.0], "spread": [1.0, 0.2, 0.0, 0.0]}}, {"equation": "Hf(NMe₂)₄ → Hf(NMe₂)₃* + NMe₂*", "note": "By r²SCAN+rVV10 at 150 °C its product mostly falls back, so its rate rests on the assumed further step, and would be higher if that is quicker, as when its parts move apart on the metal or one of them desorbs.", "vibrations": "calculated", "over_its_transition_state_from_the_bound_molecule": {"log10_prefactor_per_second_at_250_C": 12.7, "log10_rate_constant_per_second": {"r²SCAN+rVV10": [4.8, 6.3, 7.3, 8.1], "rev-vdW-DF2": [5.7, 7.0, 7.9, 8.6], "optB88-vdW": [5.1, 6.6, 7.6, 8.3], "spread": [0.9, 0.7, 0.6, 0.5]}}, "log10_rate_per_site_per_second_if_it_were_the_only_reaction": {"r²SCAN+rVV10": [2.3, 2.0, 1.9, 1.7], "rev-vdW-DF2": [3.0, 2.6, 2.3, 2.1], "optB88-vdW": [2.1, 1.9, 1.8, 1.7], "spread": [0.9, 0.7, 0.5, 0.4]}}]}, "notes_on_the_results": {"doubts": ["This four-layer slab takes a slight (2×1) distortion, which is calculated and not a measured one."]}, "run_times": ["placing of the adsorbate's starts, by geometry alone: 7 s on 4 vCPUs (Intel Xeon).", "relaxations with a learned potential, and not DFT, 2 runs (133 atoms): 2 to 61 s each on one shared H100.", "anneals by molecular dynamics, and relaxations with a learned potential, and not DFT, 3 runs (133 atoms): 32 to 78 s each on one shared H100.", "search for poses with the learned potential PET-MAD-S 1.6.0 and D3 (133 atoms): 1,529 s on 16 vCPUs (Intel Xeon).", "r²SCAN+rVV10 relaxation, with the learned potential PET-MAD choosing the steps, 10 runs (96 to 133 atoms): 149 to 367 s each on 16 vCPUs (AMD EPYC, Intel Xeon).", "r²SCAN+rVV10 single point, with a search for lower electronic states, 11 runs (96 to 133 atoms): 641 to 1,800 s each on 16 vCPUs (AMD EPYC, Intel Xeon).", "r²SCAN+rVV10 relaxation of a molecule in the DFT code, with the learned potential PET-MAD choosing the steps (37 atoms): 169 s on 16 vCPUs (AMD EPYC).", "r²SCAN+rVV10 single point of a molecule in the DFT code, with a search for lower electronic states (37 atoms): 47 s on 16 vCPUs (AMD EPYC).", "search for the step's paths with the learned potential PET-MAD and D3(BJ), 2 runs (133 atoms): 3,575 to 5,165 s each on 16 vCPUs (AMD EPYC).", "r²SCAN+rVV10 search for saddles and their ends in the DFT code, with the learned potential PET-MAD choosing the steps, 2 runs (133 atoms): 4,228 to 4,475 s each on 16 vCPUs (AMD EPYC).", "rev-vdW-DF2 single point, with a search for lower electronic states, 4 runs (96 to 133 atoms): 279 to 788 s each on 16 vCPUs (AMD EPYC, Intel Xeon).", "optB88-vdW single point, with a search for lower electronic states, 4 runs (96 to 133 atoms): 262 to 474 s each on 16 vCPUs (AMD EPYC).", "RPBE single point, with a search for lower electronic states, 4 runs (96 to 133 atoms): 260 to 506 s each on 16 vCPUs (AMD EPYC).", "rev-vdW-DF2 single point of a molecule in the DFT code, with a search for lower electronic states (37 atoms): 23 s on 16 vCPUs (AMD EPYC).", "optB88-vdW single point of a molecule in the DFT code, with a search for lower electronic states (37 atoms): 24 s on 16 vCPUs (AMD EPYC).", "RPBE single point of a molecule in the DFT code, with a search for lower electronic states (37 atoms): 21 s on 16 vCPUs (AMD EPYC).", "rev-vdW-DF2 single points on 3 structures in the DFT code, with a search for lower electronic states, 2 runs (133 atoms): 1,128 to 1,642 s each on 16 vCPUs (AMD EPYC).", "optB88-vdW single points on 3 structures in the DFT code, with a search for lower electronic states, 2 runs (133 atoms): 1,143 to 1,183 s each on 16 vCPUs (AMD EPYC).", "RPBE single points on 3 structures in the DFT code, with a search for lower electronic states, 2 runs (133 atoms): 1,024 to 1,089 s each on 16 vCPUs (AMD EPYC).", "r²SCAN+rVV10 force constants by finite differences in the DFT code, 23 runs (37 to 133 atoms): 685 to 29,951 s each on 16 vCPUs (AMD EPYC, Intel Xeon)."]}